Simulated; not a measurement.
{"formula": "CsTa4S8", "space_group": "R-3m", "property": "relaxed structure and formation energy", "method": {"name": "r²SCAN+rVV10", "program": "dft"}, "notes": ["A learned potential took the relaxation's first steps, and DFT finished it. No distortion of lower symmetry was looked for, except any that an order of spins or orbitals brings, so the crystal may be unstable against one.", "The values with spin–orbit coupling rest on a further run, with no atom moved. All the others leave it out.", "The hull is built from a list of measured and predicted phases of these elements, in the same method. Most of those were relaxed by a learned potential and then loosely by DFT, which in a few left the potential's cell as it was.", "In our tests the cohesive energies of 22 transition metals missed by 0.4 eV per atom on average, and a compound carries its elements' errors in proportion.", "The states at the Fermi level are averaged over about 0.1 eV.", "A label such as Ta1 counts that element's sites, in the structure's order.", "The formation energy is relative to bcc Cs, bcc Ta and orthorhombic S₈.", "Our list of phases has no other structure of this formula, so none was compared."], "values": {"formation_energy_eV_per_atom": -1.256, "energy_above_hull_meV_per_atom": 92, "cohesive_energy_eV_per_atom": 5.78, "band_gap_eV": 0.0, "states_at_fermi_level_per_eV_per_atom": 0.58, "unenhanced_sommerfeld_coefficient_mJ_per_K2_per_mol_of_atoms": 1.37, "density_g_per_cm3": 5.35, "volume_Å3_per_atom": 26.59, "magnetic_order": "none", "formation_energy_with_spin_orbit_eV_per_atom": -1.251, "band_gap_with_spin_orbit_eV": 0.0, "states_at_fermi_level_with_spin_orbit_per_eV_per_atom": 0.6, "dimensions_of_bonding": 3, "is_polar": false, "nearest_neighbours_Å": {"Ta–S": 2.46, "Cs–S": 3.47}, "neighbours": {"Cs": "6 S at 3.47 Å", "Ta1": "6 S at 2.46 Å [TaS₆ octahedron, angles 86 to 94°]", "Ta2": "6 S (4 at 2.47 and 2 at 2.48 Å) [TaS₆ octahedron, angles 86 to 94°]", "S1": "3 Ta at 2.48 Å", "S2": "3 Ta (1 at 2.46 and 2 at 2.47 Å) and 1 Cs at 3.47 Å"}, "shortest_distances_of_other_pairs_Å": {"Ta–Ta": 3.38}, "lowest_mixture_of_other_formulas": [{"formula": "CsTa3S6", "space_group": "P-62m", "share_of_atoms": 0.769, "formation_energy_eV_per_atom": -1.39, "structure_is_from": "our own calculations"}, {"formula": "TaS2", "space_group": "P6_3/mmc", "share_of_atoms": 0.231, "formation_energy_eV_per_atom": -1.209, "structure_is_from": "the Materials Project"}], "energy_above_that_mixture_meV_per_atom": 92}, "structure": {"cell": {"a": 6.752, "c": 26.27}, "sites": [["Cs", "3a", 0, 0, 0], ["Ta", "3b", 0, 0, 0.5], ["Ta", "9d", 0.5, 0, 0.5], ["S", "6c", 0, 0, 0.2248], ["S", "18h", 0.1658, 0.8342, 0.5578]], "relaxed_in": "r²SCAN+rVV10", "before_relaxation": {"source": "a calculated one from the Alexandria database", "space_group": "R-3m", "cell": {"a": 6.775, "c": 26.959}, "sites": [["Cs", "3a", 0, 0, 0], ["Ta", "3b", 0, 0, 0.5], ["Ta", "9d", 0.5, 0, 0.5], ["S", "6c", 0, 0, 0.2237], ["S", "18h", 0.166, 0.834, 0.557]]}}, "notes_on_the_results": {"notes": ["Through its 6 S, each Ta shares edges with 6 Ta. That count leaves out Cs.", "The relaxed crystal is itself among the listed phases, one from Alexandria.", "No lower state came from starting with parallel or opposed spins."], "on_the_method": {"known_error": "On compounds with a large volume per atom in our tests, it missed measured formation enthalpies by 0.06 eV per atom and volumes by 1.7% on average. Its competing phases and elements may have used any of our builds. Put on one zero, their energies agreed within 0.13 meV per atom in nine of ten, but about one magnetic run in fifty ended in another state."}}, "run_times": {"relaxation_and_ground_state": ["The learned potential PET-MAD, first guess at the structure, which DFT may not use (13 atoms): 14 s on 4 vCPUs (Intel Xeon).", "r²SCAN+rVV10 single point, 3 runs (13 atoms): from 9 s (128 k-points, light settings) to 27 s (36 k-points, spin-polarised) on 4 vCPUs (Intel Xeon), summing to 46 s.", "r²SCAN+rVV10 single point, 9 runs: from 4 s to 20 s (both of those: 13 atoms, 108 k-points, spin-polarised, light settings) on 16 vCPUs, summing to 94 s.", "r²SCAN+rVV10 relaxation (13 atoms, 128 k-points, 5 steps): 8 s on 16 vCPUs (Intel Xeon).", "r²SCAN+rVV10 single point with band energies (13 atoms, 196 k-points, bands at 90 k-points): 13 s on 16 vCPUs (Intel Xeon).", "r²SCAN+rVV10 single point with density of states (13 atoms, 108 k-points, 864-point k-mesh for the density of states): 12 s on 16 vCPUs (Intel Xeon).", "r²SCAN+rVV10+SOC single point with density of states (13 atoms, 108 k-points, 864-point k-mesh for the density of states): 26 s on 16 vCPUs (Intel Xeon).", "Together these used 45 vCPU-minutes."]}}